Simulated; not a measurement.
{"formula": "TlBiS2", "space_group": "R-3m", "property": "self-trapping of a carrier as a small polaron", "of": {"carrier": "electron"}, "method": {"name": "r²SCAN+rVV10 supercell at one k-point, searched from several distortions in PBEsol, with the carrier's self-interaction avoided by taking its energy from an orbital of the distorted, neutral cell and its forces from a run with a twentieth of it", "program": "VASP 6.6.1, with our DFT code for the permittivities", "known_error": "In 34 cases in oxides and halides, of which only three were free holes, it agreed with measurement on whether a carrier traps itself."}, "notes": ["A starting distortion around a single atom was calculated for Bi and Tl, and for no other element.", "The values leave out spin–orbit coupling.", "The remaining notes are on the crystal's structure and ground state.", "The ground state's two gaps alone don't show whether spin–orbit coupling has inverted the bands.", "Without spin–orbit coupling, the gap in r²SCAN+rVV10 of a compound of Pb, Bi or Po can be far wider than the real one, as it is in PbTe and Bi₂Te₃.", "With spin–orbit coupling a gap in r²SCAN+rVV10 is usually too narrow, unless the bands are inverted, so it needn't be nearer the real one than the gap without."], "structure": {"cell": {"a": 4.095, "c": 22.098}, "sites": [["Tl", "3a", 0, 0, 0], ["Bi", "3b", 0, 0, 0.5], ["S", "6c", 0, 0, 0.2376]], "relaxed_in": "r²SCAN+rVV10", "starting_structure": "a measured one from the Crystallography Open Database"}, "values": {"trapping_energy_eV": 0.0}, "ground_state": {"method": "r²SCAN+rVV10", "program": "our DFT code", "energy_above_hull_meV_per_atom": 0, "magnetic_order": "none"}, "notes_on_the_results": {"notes": ["The supercell has 48 atoms, and its images lie 11.3 Å apart. In that cell, at one mean-value k-point, away from Γ, VASP relaxed four starting distortions with PBEsol, in which none bound the electron, and then the likeliest of them with r²SCAN+rVV10. In r²SCAN+rVV10, at that k-point, the undistorted cell's lowest empty orbital is 47% on Bi, 27% on S and 27% on Tl, counting only what lies within spheres about the atoms, which would miss much of it if it is s-like.", "No self-trapped electron was found. From the likeliest starting structure it spread too far to count as localised in both functionals, even when the forces that it exerts on the atoms were artificially increased. So the trapping energy is given as 0. A large polaron, wider than the cell, isn't ruled out."]}, "run_times": {"this_property": ["Our DFT code, r²SCAN single point, 2 runs (4 atoms): 3 s (100 k-points) and 3 s (392 k-points) on 4 vCPUs (AMD EPYC).", "Our DFT code, r²SCAN single point with band energies, 2 runs (4 atoms, 256 k-points): 3 s (bands at 14 k-points) and 5 s (bands at 150 k-points) on 4 vCPUs (AMD EPYC).", "Our DFT code, r²SCAN DFPT Γ-point phonons, permittivity and Born charges with their ground state (4 atoms, 392 k-points, further k-points of its own for the field's response): 30 s on 16 vCPUs (Intel Xeon).", "Our DFT code, r²SCAN DFPT Γ-point phonons with their ground state (4 atoms, 1,728 k-points): 38 s on 16 vCPUs (Intel Xeon)."]}}